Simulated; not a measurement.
{"formula": "BaSr2AlO4F", "space_group": "I4/mcm", "property": "relaxed structure and formation energy", "method": {"name": "r²SCAN", "program": "dft", "known_error": "On oxides and halides in our tests, it missed measured formation enthalpies by 0.07 eV per atom and volumes by 1% on average. Its competing phases and elements may have used one too. Put on one zero, their energies agreed within 0.13 meV per atom in nine of ten, but about one magnetic run in fifty ended in another state."}, "notes": ["A learned potential took the relaxation's first steps, and DFT finished it. No distortion of lower symmetry was looked for, except any that an order of spins or orbitals brings, so the crystal may be unstable against one.", "The hull is built from a list of measured and predicted phases of these elements, in the same method. Most of those were relaxed by a learned potential and then loosely by DFT, which in a few left the potential's cell as it was.", "Our list of phases has no other structure of this formula, so none was compared.", "The gap in r²SCAN is typically 20 to 30% too narrow, by our tests."], "values": {"formation_energy_eV_per_atom": -3.364, "energy_above_hull_meV_per_atom": 0, "cohesive_energy_eV_per_atom": 5.75, "band_gap_eV": 5.18, "gap_is_direct": true, "least_direct_gap_eV": 5.18, "density_g_per_cm3": 5.26, "volume_Å3_per_atom": 14.83, "magnetic_order": "none", "dimensions_of_bonding": 3, "is_polar": false, "nearest_neighbours_Å": {"Al–O": 1.78, "Sr–O": 2.5, "Sr–F": 2.57, "Ba–F": 2.8}, "neighbours": {"Ba": "2 F at 2.80 Å and 8 O at 2.91 Å", "Sr": "6 O (2 at 2.50 and 4 at 2.69 Å) and 2 F at 2.57 Å", "Al": "4 O at 1.78 Å [AlO₄ tetrahedron, angles 99 to 115°]", "O": "1 Al at 1.78 Å, 3 Sr (1 at 2.50 and 2 at 2.69 Å) and 2 Ba at 2.91 Å", "F": "4 Sr at 2.57 Å and 2 Ba at 2.80 Å"}, "shortest_distances_of_other_pairs_Å": {"Sr–Al": 3.25, "Sr–Sr": 3.3, "Ba–Al": 3.45, "Ba–Sr": 3.8}, "lowest_mixture_of_other_formulas": [{"formula": "Ba3Sr9Al4O16F4", "space_group": "P422", "share_of_atoms": 0.889, "formation_energy_eV_per_atom": -3.36, "structure_is_from": "the Materials Project"}, {"formula": "Ba3AlO4F", "space_group": "Pnma", "share_of_atoms": 0.111, "formation_energy_eV_per_atom": -3.292, "structure_is_by_analogy": true}], "energy_above_that_mixture_meV_per_atom": -11}, "structure": {"cell": {"a": 6.901, "c": 11.206}, "sites": [["Ba", "4a", 0, 0, 0.25], ["Sr", "8h", 0.1688, 0.6688, 0], ["Al", "4b", 0, 0.5, 0.25], ["O", "16l", 0.1385, 0.6385, 0.3535], ["F", "4c", 0, 0, 0]], "relaxed_in": "r²SCAN", "before_relaxation": {"source": "a calculated one from the Materials Cloud three-dimensional crystals database, as copied in the data set Massive Atomic Diversity", "space_group": "I4/mcm", "cell": {"a": 6.85, "c": 11.183}, "sites": [["Ba", "4a", 0, 0, 0.25], ["Sr", "8h", 0.1686, 0.6686, 0], ["Al", "4b", 0, 0.5, 0.25], ["O", "16l", 0.1399, 0.6399, 0.3545], ["F", "4c", 0, 0, 0]]}}, "notes_on_the_results": {"notes": ["Through its 8 O and 2 F, Ba shares faces with 8 Sr, edges with 4 Ba and 4 Al, and corners with 2 Ba and 8 Sr. Through its 6 O and 2 F, Sr shares faces with 4 Ba and 5 Sr, edges with 2 Al, and corners with 4 Ba, 2 Sr and 2 Al. Through its 4 O, Al shares edges with 4 Ba and 4 Sr, and corners with 4 Sr.", "The formation energy is relative to bcc Ba, fcc Sr (ferromagnetic in r²SCAN, unlike the real metal; the moments lower that metal by about 8 meV per Sr atom), fcc Al, O₂ molecules and F₂ molecules.", "The relaxed crystal is itself among the listed phases, one from our own calculations.", "No moments survive from a start with parallel spins.", "The band gap is direct, at the zone-boundary point k = (0.5, 0.5, 0). Here k is in the reciprocal axes of the conventional cell."]}, "run_times": {"relaxation_and_ground_state": ["r²SCAN single point, 2 runs (18 atoms): 10 s (32 k-points, spin-polarised) and 14 s (144 k-points) on 4 vCPUs (AMD EPYC).", "r²SCAN relaxation (18 atoms, 32 k-points, 5 steps): 12 s on 4 vCPUs (AMD EPYC).", "r²SCAN single point with band energies, 3 runs (18 atoms, 32 k-points): from 11 s (bands at 12 k-points) to 16 s (bands at 42 k-points) on 4 vCPUs (AMD EPYC), summing to 40 s.", "Together these used 5.1 vCPU-minutes."]}}